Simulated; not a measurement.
{"formula": "ScIr4ZnGa2", "space_group": "P4/mmm", "property": "relaxed structure and formation energy", "method": {"name": "r²SCAN", "program": "our DFT code", "known_error": "On alloys and other crystals with few anions or none in our tests, it missed measured formation enthalpies by 0.05 eV per atom and volumes by 1.5% on average. Its competing phases and elements may have used one too. Put on one zero, their energies agreed within 0.13 meV per atom in nine of ten, but about one magnetic run in fifty ended in another state."}, "notes": ["A learned potential took the relaxation's first steps, and DFT finished it. No distortion of lower symmetry was looked for, except any that an order of spins or orbitals brings, so the crystal may be unstable against one.", "The values with spin–orbit coupling rest on a further run, with no atom moved. All the others leave it out. In our tests on six compounds, our DFT code and VASP differed by 0.01 eV per atom on average in the coupling's effect on the formation energy.", "The hull is built from a list of measured and predicted phases of these elements, in the same method. Most of those were relaxed by a learned potential and then loosely by DFT, which in a few left the potential's cell as it was.", "In our tests the cohesive energies of 22 transition metals missed by 0.4 eV per atom on average, and a compound carries its elements' errors in proportion.", "The states at the Fermi level are averaged over about 0.1 eV.", "A label such as Ga1 counts that element's sites, in the structure's order.", "Our list of phases has no other structure of this formula, so none was compared."], "values": {"formation_energy_eV_per_atom": -0.653, "energy_above_hull_meV_per_atom": 0, "cohesive_energy_eV_per_atom": 5.61, "band_gap_eV": 0.0, "states_at_fermi_level_per_eV_per_atom": 0.16, "unenhanced_sommerfeld_coefficient_mJ_per_K2_per_mol_of_atoms": 0.38, "density_g_per_cm3": 14.8, "volume_Å3_per_atom": 14.29, "magnetic_order": "none", "formation_energy_with_spin_orbit_eV_per_atom": -0.624, "band_gap_with_spin_orbit_eV": 0.0, "states_at_fermi_level_with_spin_orbit_per_eV_per_atom": 0.16, "dimensions_of_bonding": 3, "is_polar": false, "nearest_neighbours_Å": {"Ir–Ga": 2.61, "Ir–Zn": 2.61, "Sc–Ir": 2.68}, "neighbours": {"Sc": "8 Ir at 2.68 Å and 6 Ga (4 at 3.05 and 2 at 3.07 Å)", "Ir": "2 Zn at 2.61 Å, 4 Ga (2 at 2.61 and 2 at 2.68 Å), 2 Sc at 2.68 Å and 5 Ir (1 at 2.95 and 4 at 3.05 Å)", "Zn": "8 Ir at 2.61 Å and 6 Ga (4 at 3.05 and 2 at 3.07 Å)", "Ga1": "8 Ir at 2.61 Å, 4 Zn at 3.05 Å and 2 Sc at 3.07 Å", "Ga2": "8 Ir at 2.68 Å, 4 Sc at 3.05 Å and 2 Zn at 3.07 Å"}, "lowest_mixture_of_other_formulas": [{"formula": "ScIr2Ga", "space_group": "Fm-3m", "share_of_atoms": 0.5, "formation_energy_eV_per_atom": -0.872, "structure_is_from": "the Materials Project"}, {"formula": "Ir2ZnGa", "space_group": "Fm-3m", "share_of_atoms": 0.5, "formation_energy_eV_per_atom": -0.406, "structure_is_from": "the Materials Project"}], "energy_above_that_mixture_meV_per_atom": -14}, "structure": {"cell": {"a": 4.313, "c": 6.144}, "sites": [["Sc", "1a", 0, 0, 0], ["Ir", "4i", 0, 0.5, 0.26], ["Zn", "1d", 0.5, 0.5, 0.5], ["Ga", "1b", 0, 0, 0.5], ["Ga", "1c", 0.5, 0.5, 0]], "relaxed_in": "r²SCAN", "before_relaxation": {"source": "a calculated one from the Open Quantum Materials Database", "space_group": "P4/mmm", "cell": {"a": 4.348, "c": 6.198}, "sites": [["Sc", "1a", 0, 0, 0], ["Ir", "4i", 0, 0.5, 0.2594], ["Zn", "1d", 0.5, 0.5, 0.5], ["Ga", "1b", 0, 0, 0.5], ["Ga", "1c", 0.5, 0.5, 0]]}}, "notes_on_the_results": {"notes": ["The formation energy is relative to hcp Sc (ferromagnetic in r²SCAN, unlike the real metal; the moments lower it by about 40 meV per atom), fcc Ir, hcp Zn and α-Ga.", "The relaxed crystal is itself among the listed phases, one from OQMD.", "No lower state came from starting with parallel spins."]}, "run_times": {"relaxation_and_ground_state": ["The learned potential PET-MAD, first guess at the structure, which DFT may not use (8 atoms): 15 s on 4 vCPUs (AMD EPYC).", "Our DFT code, r²SCAN single point, 5 runs (8 atoms): from 9 s (72 k-points, spin-polarised) to 14 s (768 k-points) on 4 vCPUs (AMD EPYC), summing to 56 s.", "Our DFT code, r²SCAN relaxation (8 atoms, 360 k-points, 5 steps): 20 s on 4 vCPUs (AMD EPYC).", "Our DFT code, r²SCAN relaxation (8 atoms, 768 k-points, 4 steps): 11 s on 16 vCPUs (AMD EPYC).", "Our DFT code, r²SCAN single point with band energies (8 atoms, 392 k-points, bands at 186 k-points): 19 s on 4 vCPUs (AMD EPYC).", "Our DFT code, r²SCAN single point with density of states (8 atoms, 245 k-points, 1,960-point k-mesh for the density of states): 12 s on 4 vCPUs (AMD EPYC).", "Our DFT code, r²SCAN+SOC single point with density of states (8 atoms, 245 k-points, 1,960-point k-mesh for the density of states): 26 s on 16 vCPUs (AMD EPYC).", "Together these used 18 vCPU-minutes."]}}